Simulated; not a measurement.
{"formula": "Ca2CrRuO6", "space_group": "C2/m", "property": "effective masses", "method": {"name": "r²SCAN+U without spin–orbit coupling or phonons, as the bare bands' conductivity masses, averaged over each edge's carriers at 300 K", "program": "The DFT code and BoltzTraP2 26.3.1"}, "notes": ["A carrier's mass is the harmonic mean over directions.", "The distance to the next band is the least at one k-point, among the states within 0.1 eV of the edge.", "A density-of-states mass is that of one band with both spins which would hold as many carriers.", "The moments are held in their order, which a real crystal may have lost at 300 K. Another order, even of nearly the same energy, can halve or double a heavy mass.", "These masses can depend strongly on the U, and with the same U two codes differed by a quarter in one of our tests. Real carriers in such a crystal may hop as small polarons, which are left out.", "Coordinates of k are in the reciprocal axes of the conventional cell.", "The remaining notes are on the crystal's structure and ground state.", "r²SCAN+U can choose the wrong magnetic order, or give one to a crystal that really has none."], "caution": "Some of these results are doubtful; see the notes after them.", "values": {"electron_mass_mₑ": 1.3, "electron_masses_by_direction_mₑ": {"at 4° from the normal to the bc plane": 0.74, "at 4° from c": 1.9, "along b": 2.1}, "electron_density_of_states_mass_mₑ": 2.7, "effective_density_of_conduction_states_at_300_K_per_cm3": 1.1e+20, "conduction_bottom_at": "Γ", "distance_to_the_next_conduction_band_of_its_spin_eV": 0.14, "distance_to_the_conduction_bottom_of_the_other_spin_eV": 1.27, "hole_mass_mₑ": 3.5, "hole_masses_by_direction_mₑ": {"along b": 2.6, "at 8° from c": 3.4, "at 8° from the normal to the bc plane": 6.0}, "hole_density_of_states_mass_mₑ": 5.1, "effective_density_of_valence_states_at_300_K_per_cm3": 2.9e+20, "valence_top_at": "zone-boundary point k = (0.5, 0.5, −0.5)", "distance_to_the_next_valence_band_of_its_spin_eV": 0.03, "distance_to_the_valence_top_of_the_other_spin_eV": 0.12}, "structure": {"cell": {"a": 9.318, "b": 5.39, "c": 5.431, "beta": 125.6}, "sites": [["Ca", "4i", 0.2502, 0, 0.7369], ["Cr", "2a", 0, 0, 0], ["Ru", "2d", 0, 0.5, 0.5], ["O", "4i", 0.2512, 0, 0.1624], ["O", "8j", 0.0488, 0.2502, 0.2996]], "relaxed_in": "r²SCAN+U (U = 1 eV on Cr)", "starting_structure": "a calculated one from the Alexandria database"}, "ground_state": {"method": "r²SCAN+U", "program": "dft", "energy_above_hull_meV_per_atom": 17, "magnetic_order": "ferrimagnetic"}, "notes_on_the_results": {"notes": ["The conduction band comes within 0.02 eV of its bottom at the zone-boundary point k = (0.5, 0.5, −0.5) too.", "The gap of these bands, 0.85 eV, is well under HSE06's, 1.85, but HSE06 can overstate the gaps of such compounds, so either may be the nearer.", "The remaining notes are on the crystal's structure and ground state.", "The crystal lies 17 meV per atom above another structure of this formula, one built by analogy with a form of Ca₂FeRuO₆, in space group P2_1/c.", "The crystal has moments on Ru, which has no U, and in our tests on such compounds the gap in r²SCAN+U was typically a third of HSE06's.", "The ground state leaves out spin–orbit coupling, which is strong on Ru, and can change or remove the moments, and with them the order and any gap."], "on_the_method": {"known_error": "We have no test on magnets or on bands as narrow as its holes', whose masses depend strongly on the functional and the U, and whose real carriers often hop as small polarons."}}, "run_times": {"this_property": ["r²SCAN+U single point with band energies, 5 runs (10 atoms, 7×7×7 k-mesh, spin-polarised): from 14 s (bands at 150 k-points) to 28 s (bands at 320 k-points) on 16 vCPUs (AMD EPYC), summing to 99 s.", "BoltzTraP2, band interpolation and Boltzmann transport (10 atoms, 8 bands, 687 irreducible k-points): 16 s on 4 vCPUs (AMD EPYC).", "Together these used 27 vCPU-minutes."]}}